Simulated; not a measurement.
{"formula": "CuSbSe2", "space_group": "Pnma", "property": "Seebeck coefficient against doping and temperature", "of": {"carriers": "holes"}, "method": {"name": "Boltzmann equation at a constant relaxation time, on HSE06's bands with spin–orbit coupling, as our own script fitted them to its levels and r²SCAN's", "program": "The DFT code and BoltzTraP2 26.3.1", "known_error": "In our tests on 16 doped crystals with gaps under 1 eV in r²SCAN, it missed 66 measured coefficients by 20 μV/K in the median, and nine in ten by under 70."}, "notes": ["BoltzTraP2 interpolated the bands from 468 k-points that symmetry leaves distinct, and misses further points near the edges by about 1 meV.", "Each mass is that of one parabolic band with as many holes and the same conductivity or Seebeck coefficient. Those are of the holes alone, and count the undoped crystal's own among them.", "The values without an axis are for grains of all orientations side by side.", "While one sign of carrier conducts, the coefficient depends on how the relaxation time changes with energy, and not on its length. The second set of values has scattering in proportion to the density of states, which in doped crystals missed measurements by more, nearly always falling short, and sometimes had the wrong sign.", "Doping only moves the Fermi level in the static crystal's bands, which is crude at 10²¹ per cm³. Phonon drag and polarons are left out, and whether the crystal can be so doped or so heated isn't calculated.", "The remaining notes are on the crystal's structure and ground state.", "r²SCAN+rVV10 puts Cu's and Ag's filled d levels too high, so such a compound's gap is typically 0.6 to 1.1 eV too narrow, and can close."], "caution": "Some of these results are doubtful; see the notes after them.", "structure": {"cell": {"a": 6.347, "b": 3.969, "c": 14.923}, "sites": [["Cu", "4c", 0.2462, 0.25, 0.1716], ["Sb", "4c", 0.2749, 0.25, 0.9404], ["Se", "4c", 0.1213, 0.25, 0.3236], ["Se", "4c", 0.3756, 0.25, 0.5972]], "relaxed_in": "r²SCAN+rVV10", "starting_structure": "a calculated one from the Materials Project"}, "values": {"net_doping_per_cm3": [1e+18, 1e+19, 1e+20, 1e+21], "seebeck_coefficient_microvolt_per_K": {"300 K": [600, 404, 219, 64], "600 K": [694, 496, 300, 123], "900 K": [509, 542, 348, 160]}, "seebeck_coefficient_with_scattering_by_density_of_states_microvolt_per_K": {"300 K": [526, 332, 169, 42], "600 K": [645, 447, 256, 87], "900 K": [457, 496, 303, 121]}, "seebeck_coefficient_by_axis_microvolt_per_K": {"a": {"300 K": [588, 391, 206, 37], "600 K": [666, 468, 271, 86], "900 K": [423, 505, 312, 125]}, "b": {"300 K": [623, 426, 237, 78], "600 K": [717, 518, 322, 139], "900 K": [535, 563, 368, 175]}, "c": {"300 K": [583, 386, 206, 76], "600 K": [698, 500, 306, 137], "900 K": [618, 552, 357, 168]}}, "conductivity_over_relaxation_time_1e18_per_ohm_m_s": {"300 K": [0.019, 0.19, 1.8, 19], "600 K": [0.019, 0.19, 1.9, 19], "900 K": [0.023, 0.19, 1.9, 19]}, "conductivity_over_relaxation_time_by_axis_1e18_per_ohm_m_s": {"a": {"300 K": [0.026, 0.26, 2.4, 19], "600 K": [0.022, 0.22, 2.1, 17], "900 K": [0.024, 0.19, 1.8, 15]}, "b": {"300 K": [0.022, 0.22, 2.2, 29], "600 K": [0.026, 0.26, 2.6, 31], "900 K": [0.035, 0.29, 2.9, 32]}, "c": {"300 K": [0.0096, 0.095, 0.87, 8.9], "600 K": [0.0089, 0.089, 0.88, 9.6], "900 K": [0.011, 0.092, 0.93, 9.8]}}, "undoped_seebeck_coefficient_microvolt_per_K": {"600 K": -563, "900 K": -367}, "undoped_seebeck_coefficient_with_scattering_by_density_of_states_microvolt_per_K": {"600 K": -595, "900 K": -372}, "undoped_seebeck_coefficient_by_axis_microvolt_per_K": {"a": {"600 K": -608, "900 K": -460}, "b": {"600 K": -578, "900 K": -349}, "c": {"600 K": -349, "900 K": -102}}, "undoped_conductivity_over_relaxation_time_1e18_per_ohm_m_s": {"600 K": 0.00024, "900 K": 0.018}, "undoped_conductivity_over_relaxation_time_by_axis_1e18_per_ohm_m_s": {"a": {"600 K": 0.0003, "900 K": 0.021}, "b": {"600 K": 0.00033, "900 K": 0.026}, "c": {"600 K": 8.8e-05, "900 K": 0.0057}}, "undoped_carriers_of_each_sign_per_cm3": {"600 K": 3300000000000000.0, "900 K": 2.6e+17}, "fermi_level_below_the_valence_band_top_eV": {"300 K": [-0.11, -0.05, 0.02, 0.16], "600 K": [-0.28, -0.16, -0.04, 0.14], "900 K": [-0.47, -0.29, -0.11, 0.12]}, "conductivity_mass_in_electron_masses": {"300 K": [1.5, 1.5, 1.5, 1.5], "600 K": [1.5, 1.5, 1.5, 1.5], "900 K": [1.5, 1.5, 1.5, 1.5]}, "seebeck_mass_in_electron_masses": {"300 K": [2.3, 2.3, 2.4, 2.2], "600 K": [2.4, 2.4, 2.4, 2.3], "900 K": [2.3, 2.3, 2.3, 2.2]}, "highest_power_factor_over_relaxation_time_1e10_W_per_m_K2_s": {"300 K": 11, "600 K": 29, "900 K": 49}, "doping_at_that_power_factor_per_cm3": {"300 K": 3e+20, "600 K": 1e+21, "900 K": 1e+21}, "seebeck_coefficient_at_that_power_factor_microvolt_per_K": {"300 K": 136, "600 K": 123, "900 K": 160}, "gap_of_these_bands_eV": 1.14}, "ground_state": {"method": "r²SCAN+rVV10", "program": "dft", "energy_above_hull_meV_per_atom": 0, "magnetic_order": "none"}, "notes_on_the_results": {"notes": ["The bands are r²SCAN's, corrected by a fit to HSE06's own levels at 50 k-points. Near the edges the fit misses a point that is left out of it by about 12 meV, on average.", "The bands have a gap of 1.14 eV, against a gap of 0.69 eV in r²SCAN with spin–orbit coupling.", "Within 0.3 eV of their top, the valence bands have maxima at the zone-boundary point k = (0, 0, 0.5) (one valley, shared by 2 bands) and at a point near k = (0.05, 0, 0.12) (2 valleys, 0.21 eV lower). Here k is in the reciprocal axes of the conventional cell. Near the valence band's top the fit misses one of HSE06's own levels by 32 meV, so a valley there may be only the fit's, and the holes' masses and coefficients may be well off. Valleys with a barrier of under 15 meV between them count as one.", "The undoped crystal's own electrons and holes change the coefficient by 10 μV/K or more up to 10¹⁸ per cm³ at 900 K, and the second set's often at heavier doping and lower temperature too. Those values hang on the gap, and on giving electrons and holes the same relaxation time.", "The undoped values hang on the gap, and the coefficient above all on the assumption that electrons and holes have the same relaxation time. At 600 K they hold only for a perfect crystal, since a real one's defects can outnumber so few carriers. At 600 K the coefficient can be tens of μV/K off, since the sums count no state over 18 kT from the Fermi level. At 300 K the gap is too wide for the sums to give them.", "The highest power factor is sought among the dopings of 10¹⁷ to 10²¹ per cm³ that give the coefficient the carriers' own sign, and leave the Fermi level within 0.5 eV of the gap. At 600 and 900 K it is still rising at one of those limits."]}, "run_times": {"this_property": ["r²SCAN single point, 2 runs (16 atoms): 11 s (24 k-points) and 31 s (112 k-points) on 4 vCPUs (AMD EPYC).", "r²SCAN single point with band energies, 3 runs (16 atoms, 72 k-points): from 9 s (bands at 32 k-points) to 17 s (bands at 95 k-points) on 16 vCPUs (AMD EPYC), summing to 36 s.", "r²SCAN single point with band energies (16 atoms, 72 k-points, bands at 6 k-points): 22 s on 4 vCPUs (AMD EPYC).", "r²SCAN+SOC single point with band energies, 15 runs (16 atoms, 48 k-points): from 23 s (bands at 8 k-points) to 68 s (bands at 50 k-points) on 16 vCPUs (AMD EPYC), summing to 12 min.", "Gaussian-process model of a hybrid's correction to the bands, 4 runs: 3 to 5 s each on 4 vCPUs (Intel Xeon), summing to 14 s.", "HSE06+SOC single point with band energies, 7 runs (16 atoms, 18 k-points, bands at 6 k-points, light settings): 86 s to 4.1 min each on 32 vCPUs, summing to 16 min.", "BoltzTraP2, band interpolation and Boltzmann transport (16 atoms, 16 bands, 468 irreducible k-points): 10 s on 4 vCPUs (Intel Xeon).", "BoltzTraP2, band interpolation and search for valleys (16 atoms, 16 bands, 468 irreducible k-points): 8 s on 4 vCPUs (Intel Xeon).", "Together these used 12 vCPU-hours."]}}